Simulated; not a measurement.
{"formula": "SiC", "space_group": "R3m", "property": "surface energy and band edges", "of": {"face": "(0 0 0 1)", "terminations": ["C, with Si at 0.62 Å beneath it as cut", "Si, with C at 0.63 Å beneath it as cut"]}, "method": {"name": "r²SCAN on a slab", "program": "our DFT code"}, "notes": ["The cut breaks 12.2 Si–C (1.89 Å) bonds per nm², for the two new faces together.", "The slab's two sides differ, so its energy and stress are their means, and any pair of numbers is in the order of the terminations.", "The slab is bare and stoichiometric. A learned potential (PET-OMat) chose its cut.", "The remaining notes are on the crystal's structure and ground state.", "The gap in r²SCAN is typically 20 to 30% too narrow, by our tests."], "caution": "Some of these results are doubtful; see the notes after them.", "structure": {"cell": {"a": 3.078, "c": 37.775}, "sites": [["Si", "3a", 0, 0, 0], ["Si", "3a", 0, 0, 0.1334], ["Si", "3a", 0, 0, 0.2668], ["Si", "3a", 0, 0, 0.5334], ["Si", "3a", 0, 0, 0.7334], ["C", "3a", 0, 0, 0.05], ["C", "3a", 0, 0, 0.1833], ["C", "3a", 0, 0, 0.3167], ["C", "3a", 0, 0, 0.5835], ["C", "3a", 0, 0, 0.7835]], "relaxed_in": "r²SCAN", "starting_structure": "a calculated one from the Materials Project", "slab": {"atoms": 20, "thickness_A": 25.2, "surface_cell": {"a": 3.08, "b": 3.08, "gamma": 120.0}}}, "values": {"mean_surface_energy_J_per_m2": null, "ionisation_energy_eV": null, "electron_affinity_eV": null}, "ground_state": {"method": "r²SCAN", "program": "our DFT code", "energy_above_hull_meV_per_atom": 0, "magnetic_order": "none"}, "notes_on_the_results": {"notes": ["As cut, the slab has an electric field inside, from a polar cut or from charge that passes between its sides, and it wasn't relaxed. Another termination of this face needn't have one. Such a field tilts a slab's levels, and makes its energy depend on its thickness. So its figures are unreliable, and none is given as a value.", "The remaining notes are on the crystal's structure and ground state.", "Another structure of this formula is level with the crystal within the error of its estimate. The estimate rests on a stored DFT result in VASP's r²SCAN, shifted by a fit to the scale of our DFT code's r²SCAN. Only the shift depends on a structure that a learned potential relaxed."], "on_the_method": {"known_error": "None applies, since it gives no value."}}, "run_times": {"this_property": ["The learned potential PET-OMat, first guess at the structure, which DFT may not use (10 atoms): 11 s on 4 vCPUs (AMD EPYC).", "The learned potential PET-OMat, screening and relaxations of candidate slabs, 5 runs (at most 128 atoms): from 22 s (1 face) to 9.7 min (14 faces) on 16 vCPUs (AMD EPYC), summing to 18 min.", "Our DFT code, r²SCAN relaxation in a fixed cell, 2 runs (cell with vacuum): 28 s (70 atoms, 8 k-points, 5 steps) and 43 s (110 atoms, 10 k-points, 4 steps) on 16 vCPUs (AMD EPYC).", "Our DFT code, r²SCAN single point, 18 runs: from 13 s (20 atoms, 324 k-points, cell with vacuum) to 2.9 min (120 atoms, 45 k-points, cell with vacuum) on 16 vCPUs (AMD EPYC), summing to 15 min.", "Our DFT code, r²SCAN single point, 8 runs: from 7 s (10 atoms, 98 k-points) to 22 s (10 atoms, 396 k-points) on 4 vCPUs (AMD EPYC), summing to 1.9 min.", "Our DFT code, r²SCAN single point with band energies (110 atoms, 18 k-points, bands at 22 k-points, cell with vacuum): 1.7 min on 16 vCPUs (AMD EPYC).", "Our DFT code, r²SCAN single point with band energies, 2 runs (10 atoms, bands at 1 k-point): 6 s (121 k-points) and 6 s (100 k-points) on 4 vCPUs (AMD EPYC).", "Our DFT code, HSE06 single point with band energies (10 atoms, 121 k-points, bands at 2 k-points): 12 s on 16 vCPUs (AMD EPYC).", "Our DFT code, HSE06 single point (70 atoms, 8 k-points, cell with vacuum): 14 min on 16 vCPUs (AMD EPYC).", "Together these used 13 vCPU-hours.", "These runs were for 7 cuts of its faces together."]}}